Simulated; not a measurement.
{"formula": "BaFe4Sb12", "space_group": "Im-3", "property": "a calculation that gave no result", "of": {"calculation": "small strains"}, "method": {"name": "small strains, for the crystal as relaxed in r²SCAN", "program": "The DFT code for the ground state"}, "notes": ["The remaining notes are on the crystal's structure and ground state.", "r²SCAN puts the magnetic metals Cr, Fe and Co too low in energy beside many of their compounds, so one that has been made can seem unstable, most of all where that element is among its competing phases.", "r²SCAN can give a metal moments that are too large, or that the real one lacks, and can choose the wrong order."], "structure": {"cell": {"a": 9.254}, "sites": [["Ba", "2a", 0, 0, 0], ["Fe", "8c", 0.25, 0.25, 0.25], ["Sb", "24g", 0, 0.1615, 0.3399]], "relaxed_in": "r²SCAN", "starting_structure": "a calculated one from the Materials Project"}, "ground_state": {"method": "r²SCAN", "program": "dft", "energy_above_hull_meV_per_atom": 49, "magnetic_order": "antiferromagnetic"}, "notes_on_the_results": {"notes": ["A strained cell's electrons did not reach self-consistency."]}, "run_times": {"this_calculation": ["r²SCAN relaxation in a fixed cell for the elastic constants (34 atoms, 7×7×7 k-mesh, spin-polarised, 9 steps): 2.1 h on 32 vCPUs (AMD EPYC).", "r²SCAN relaxation in a fixed cell for the elastic constants, with its SCF unconverged, 4 runs (34 atoms, 7×7×7 k-mesh, spin-polarised): 29 to 66 min each on 32 vCPUs (AMD EPYC), summing to 3.2 h.", "Together these used 168 vCPU-hours."]}}